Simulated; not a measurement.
{"formula": "Ba3Fe2MoO9", "space_group": "P-3m1", "property": "band gap and magnetic moments under pressure", "method": {"name": "r²SCAN+U (U = 2.5 eV on Fe and 2.7 eV on Mo), from cells of slightly less and more volume with the shape and atoms relaxed, at 0 K", "program": "dft", "known_error": "In our tests of r²SCAN on nine mostly stiff crystals without moments, the gap's dE/d ln V was on average 1.0 eV from the measured one and its dE/dP 7 meV per GPa, though a soft crystal's error per GPa can be many times that, and those tests say nothing of a magnet's slopes."}, "notes": ["The remaining notes are on the crystal's structure and ground state.", "In our tests on oxides, the gap in r²SCAN with a U missed measured ones by 0.5 eV on average, and was about as often too wide as too narrow.", "r²SCAN+U can choose the wrong magnetic order, or give one to a crystal that really has none."], "values": {"gap_slope_with_pressure_meV_per_GPa": -19.4, "gap_slope_with_log_volume_eV": 2.81, "least_direct_gap_slope_with_log_volume_eV": 2.58, "log_moment_slope_with_log_volume": 0.02, "hydrostatic_bulk_modulus_GPa": 145}, "structure": {"cell": {"a": 5.706, "c": 7.012}, "sites": [["Ba", "1a", 0, 0, 0], ["Ba", "2d", "1/3", "2/3", 0.3296], ["Fe", "2d", "1/3", "2/3", 0.8525], ["Mo", "1b", 0, 0, 0.5], ["O", "3e", 0.5, 0, 0], ["O", "6i", 0.1598, 0.8402, 0.658]], "relaxed_in": "r²SCAN+U (U = 2.5 eV on Fe and 2.7 eV on Mo)", "starting_structure": "a calculated one from the Alexandria database"}, "ground_state": {"method": "r²SCAN+U", "program": "dft", "energy_above_hull_meV_per_atom": 0, "band_gap_eV": 2.41, "magnetic_order": "antiferromagnetic"}, "notes_on_the_results": {"notes": ["With 2% less and more volume (steps of 0.02 in ln V), and the shape and atoms relaxed, in the same magnetic order, the pressure changes by +3.05 and −2.74 GPa, which is a bulk modulus of 145 GPa. Each 1% of volume changes a by 0.33% and c by 0.34%.", "The r²SCAN+U gap changes by −59 meV when squeezed and by +54 meV when stretched, so dE/d ln V is 2.81 eV and dE/dP is −19.4 meV per GPa.", "The least direct gap changes by −55 meV when squeezed and by +48 meV when stretched, so its dE/d ln V is 2.58 eV and its dE/dP is −17.9 meV per GPa.", "The integral of the spin density's size, which is 0.60 μB per atom, changes by −0.05% when squeezed and by +0.03% when stretched, so d ln m/d ln V is 0.02."]}, "run_times": {"this_property": ["r²SCAN+U relaxation in a fixed cell, 5 runs (15 atoms, 243 k-points, spin-polarised): from 18 s (1 step) to 74 s (5 steps) on 16 vCPUs (Intel Xeon), summing to 3.3 min.", "r²SCAN+U single point with band energies, 3 runs (15 atoms, 243 k-points, spin-polarised): from 21 s to 37 s (both of those: bands at 36 k-points) on 16 vCPUs (Intel Xeon), summing to 80 s.", "Together these used 74 vCPU-minutes."]}}